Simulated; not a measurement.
{"material": "amorphous La₀.₈Nb₀.₂O₁.₇ on monolayer WS₂", "family": "amorphous insulators on monolayer channels", "design": {"channel": "WS2", "host": "La", "guest": "Nb", "share": 0.2, "nitrogen": 0}, "what": "one cell of amorphous La₀.₈Nb₀.₂O₁.₇", "formula": "La27Nb7O58", "method": "Quenched from the melt with the learned potential PET-MAD, which also gave the vibrations, and relaxed with its cell in r²SCAN (our DFT code). The gap with vibrations is from one snapshot, so its difference from the gap at rest is noisy. A gap is at Γ. It passes over one filled level for every 20 anions, and up to as many empty ones that are spread over fewer than ten atoms. The optical permittivity is from r²SCAN in VASP.", "check_against_measurements": {"summary": "This method failed its check, against 20 barriers for holes by photoemission on MoS₂ and WS₂ of one or more layers. A change of insulator was 1.31 eV off (root mean square), where 0.5 was allowed and predicting no change gives 1.28. The values were 1.0 eV off, and the worst, one each of TiO₂ and ZnO, 2.5 eV. Three changes of channel on silica were 0.95 eV off, against 0.57. Six conduction edges by internal photoemission were from 0.4 eV too low to 1.4 eV too high. These figures are from before hydrogen was tethered to the anions in the melt. The channel's gap, which the barrier for electrons subtracts, is unchecked, as are the density, the permittivity and the bonds.", "properties": {}}, "caveats": ["By our own rule, a cell is partly crystallised if its cations' strongest Bragg peak is over half a perfect crystal's. Glassy ones have 0.15 to 0.4 of it, and some lie between.", "The hybrid's gaps of these glasses can miss those of real films by about 2 eV either way. Silica's is 9.9 eV against a measured 8.9 (Afanas'ev and Stesmans, 2000)."], "quench_ps": 13.8, "partly_crystallised": true, "density_g_cm3": 5.573, "optical_permittivity_zz": 4.021, "gap_ev": {"r2scan": 3.815, "hse06": 4.821, "dielectric_dependent_pbe0": 5.557, "dielectric_dependent_pbe0_with_vibrations": 5.366}, "cations": {"La": {"anions_around": 6.556, "median_bond_angstrom": 2.467}, "Nb": {"anions_around": 5.0, "median_bond_angstrom": 1.897}}, "largest_force_left_ev_angstrom": 0.238, "structure_from_learned_potential": {"lattice_angstrom": [[11.656, 0.0, 0.0], [0.0, 11.656, 0.0], [0.0, 0.0, 11.656]], "sites_fractional": [["O", 0.3144, 0.2682, 0.0668], ["La", 0.9987, 0.6612, 0.3918], ["O", 0.948, 0.718, 0.9641], ["O", 0.2253, 0.5018, 0.7555], ["La", 0.4809, 0.5922, 0.0638], ["O", 0.0833, 0.3048, 0.0132], ["O", 0.1507, 0.226, 0.2561], ["O", 0.8095, 0.0052, 0.4281], ["La", 0.5431, 0.8926, 0.183], ["O", 0.415, 0.0109, 0.0735], ["La", 0.1992, 0.6916, 0.7059], ["La", 0.5446, 0.1527, 0.7211], ["O", 0.7812, 0.8495, 0.7839], ["O", 0.3717, 0.5388, 0.5093], ["Nb", 0.6506, 0.406, 0.906], ["La", 0.4841, 0.1871, 0.1266], ["O", 0.5812, 0.0256, 0.5722], ["La", 0.2362, 0.0885, 0.7252], ["O", 0.2714, 0.7864, 0.5018], ["O", 0.8938, 0.0858, 0.8915], ["O", 0.6194, 0.5156, 0.5091], ["O", 0.9935, 0.4907, 0.8645], ["La", 0.2721, 0.1777, 0.3992], ["O", 0.885, 0.3235, 0.1573], ["O", 0.6887, 0.5276, 0.7706], ["La", 0.1366, 0.6851, 0.0823], ["La", 0.6471, 0.1218, 0.4105], ["O", 0.6186, 0.2872, 0.0126], ["O", 0.2171, 0.0084, 0.2963], ["Nb", 0.963, 0.1605, 0.7703], ["O", 0.6597, 0.3056, 0.7766], ["La", 0.36, 0.881, 0.9238], ["La", 0.0546, 0.4163, 0.675], ["O", 0.1807, 0.0111, 0.9066], ["La", 0.7441, 0.392, 0.6094], ["O", 0.2836, 0.5329, 0.0516], ["O", 0.0291, 0.8816, 0.4414], ["La", 0.3572, 0.6891, 0.3265], ["O", 0.5074, 0.5653, 0.2606], ["O", 0.1856, 0.3345, 0.5326], ["O", 0.4952, 0.8251, 0.3684], ["O", 0.6411, 0.0503, 0.8926], ["Nb", 0.1845, 0.8987, 0.4117], ["La", 0.7929, 0.1545, 0.0543], ["O", 0.5886, 0.7377, 0.5932], ["O", 0.0053, 0.5193, 0.1061], ["O", 0.7116, 0.7883, 0.2295], ["O", 0.6607, 0.3241, 0.2679], ["O", 0.8397, 0.7463, 0.4711], ["La", 0.819, 0.6687, 0.1097], ["O", 0.3638, 0.2362, 0.7581], ["La", 0.6612, 0.6877, 0.4098], ["La", 0.8603, 0.6405, 0.7831], ["O", 0.2494, 0.0128, 0.5259], ["O", 0.5744, 0.8077, 0.9635], ["O", 0.4034, 0.9894, 0.7563], ["O", 0.172, 0.5443, 0.3266], ["O", 0.4602, 0.1777, 0.3264], ["O", 0.8913, 0.2577, 0.6718], ["La", 0.5125, 0.5874, 0.6841], ["La", 0.2981, 0.3727, 0.8871], ["O", 0.184, 0.7815, 0.2917], ["O", 0.0135, 0.0312, 0.6929], ["Nb", 0.964, 0.4052, 0.9964], ["La", 0.871, 0.9018, 0.5818], ["La", 0.5121, 0.3971, 0.3903], ["La", 0.1542, 0.1007, 0.1078], ["O", 0.3879, 0.7387, 0.7428], ["La", 0.0088, 0.8889, 0.884], ["O", 0.1852, 0.7705, 0.9125], ["O", 0.8186, 0.5469, 0.2948], ["O", 0.1003, 0.2401, 0.7896], ["La", 0.4498, 0.8771, 0.5846], ["O", 0.8991, 0.5235, 0.6334], ["O", 0.9628, 0.0546, 0.1327], ["Nb", 0.8069, 0.3854, 0.283], ["O", 0.3886, 0.7534, 0.1267], ["O", 0.6694, 0.062, 0.1958], ["O", 0.5944, 0.2691, 0.5358], ["O", 0.4931, 0.4607, 0.8929], ["O", 0.831, 0.3349, 0.9347], ["La", 0.1935, 0.3965, 0.179], ["O", 0.1229, 0.5668, 0.5441], ["O", 0.8481, 0.3292, 0.4212], ["La", 0.8701, 0.9291, 0.2563], ["O", 0.007, 0.777, 0.7152], ["O", 0.6941, 0.531, 0.0107], ["Nb", 0.2335, 0.4723, 0.4645], ["O", 0.316, 0.3772, 0.3484], ["O", 0.7939, 0.9049, 0.0284], ["Nb", 0.6934, 0.9029, 0.9086], ["O", 0.9664, 0.7481, 0.2154]]}, "structure_after_r2scan": {"lattice_angstrom": [[11.835, 0.194, -0.262], [0.194, 12.019, 0.063], [-0.262, 0.063, 11.172]], "sites_fractional": [["O", 0.3741, 0.3808, 0.0474], ["La", 0.9659, 0.5991, 0.4157], ["O", 0.948, 0.7158, 0.9642], ["O", 0.2365, 0.5049, 0.7831], ["La", 0.4784, 0.5599, 0.1051], ["O", 0.0667, 0.2939, 0.0236], ["O", 0.2601, 0.2132, 0.1818], ["O", 0.7807, 0.9699, 0.4162], ["La", 0.5574, 0.8994, 0.1893], ["O", 0.4314, 0.0134, 0.0697], ["La", 0.2169, 0.6867, 0.7018], ["La", 0.545, 0.1553, 0.722], ["O", 0.8104, 0.8462, 0.7804], ["O", 0.3614, 0.5425, 0.5119], ["Nb", 0.6707, 0.4061, 0.9123], ["La", 0.4702, 0.1967, 0.1264], ["O", 0.5659, 0.0372, 0.57], ["La", 0.232, 0.0895, 0.728], ["O", 0.2649, 0.7966, 0.4937], ["O", 0.9136, 0.0717, 0.9001], ["O", 0.6254, 0.524, 0.5442], ["O", 0.9767, 0.476, 0.8669], ["La", 0.2887, 0.1781, 0.3901], ["O", 0.8534, 0.3141, 0.1457], ["O", 0.7322, 0.5262, 0.7957], ["La", 0.1163, 0.6861, 0.1029], ["La", 0.6545, 0.1294, 0.4163], ["O", 0.6108, 0.2805, 0.9881], ["O", 0.1755, 0.0391, 0.3006], ["Nb", 0.9359, 0.1357, 0.7536], ["O", 0.5892, 0.3599, 0.7658], ["La", 0.3683, 0.8716, 0.9328], ["La", 0.0819, 0.4117, 0.6998], ["O", 0.182, 0.0084, 0.9126], ["La", 0.7451, 0.3807, 0.619], ["O", 0.2848, 0.5841, 0.1494], ["O", 0.0226, 0.8935, 0.4353], ["La", 0.3542, 0.7054, 0.323], ["O", 0.517, 0.5877, 0.311], ["O", 0.1932, 0.3323, 0.5335], ["O", 0.4945, 0.831, 0.3736], ["O", 0.663, 0.0493, 0.8719], ["Nb", 0.1728, 0.9116, 0.4048], ["La", 0.7807, 0.1394, 0.0481], ["O", 0.6065, 0.7609, 0.6094], ["O", 0.9948, 0.5041, 0.108], ["O", 0.7176, 0.7773, 0.2354], ["O", 0.5942, 0.3841, 0.2183], ["O", 0.848, 0.7119, 0.5218], ["La", 0.8154, 0.6643, 0.1043], ["O", 0.3574, 0.2294, 0.7525], ["La", 0.6577, 0.692, 0.4212], ["La", 0.8837, 0.6365, 0.7504], ["O", 0.2535, 0.0165, 0.5219], ["O", 0.5908, 0.8076, 0.9114], ["O", 0.3987, 0.9924, 0.7596], ["O", 0.1378, 0.5194, 0.3271], ["O", 0.4691, 0.1775, 0.3337], ["O", 0.811, 0.1781, 0.6582], ["La", 0.5526, 0.6205, 0.7191], ["La", 0.3863, 0.3928, 0.8445], ["O", 0.1903, 0.821, 0.2619], ["O", 0.0067, 0.0124, 0.6881], ["Nb", 0.9457, 0.3928, 0.0045], ["La", 0.8726, 0.8918, 0.5787], ["La", 0.5106, 0.4118, 0.4157], ["La", 0.1284, 0.096, 0.0957], ["O", 0.3943, 0.7452, 0.7433], ["La", 0.0248, 0.8771, 0.8748], ["O", 0.1913, 0.769, 0.9246], ["O", 0.7977, 0.538, 0.2949], ["O", 0.0594, 0.2269, 0.7546], ["La", 0.4483, 0.8873, 0.5858], ["O", 0.9149, 0.4851, 0.6061], ["O", 0.9484, 0.0545, 0.1495], ["Nb", 0.7511, 0.3973, 0.2411], ["O", 0.4408, 0.7593, 0.1165], ["O", 0.656, 0.0903, 0.1923], ["O", 0.5886, 0.2728, 0.5464], ["O", 0.5341, 0.5167, 0.9136], ["O", 0.8195, 0.3201, 0.9022], ["La", 0.2116, 0.4025, 0.1559], ["O", 0.1273, 0.5589, 0.557], ["O", 0.7599, 0.3216, 0.3865], ["La", 0.8789, 0.9103, 0.2571], ["O", 0.0292, 0.7656, 0.7087], ["O", 0.7312, 0.4881, 0.0564], ["Nb", 0.2303, 0.4681, 0.4611], ["O", 0.3187, 0.38, 0.3456], ["O", 0.7816, 0.9043, 0.0404], ["Nb", 0.7075, 0.9007, 0.8919], ["O", 0.9607, 0.7207, 0.2344]]}, "run_times": ["r²SCAN and HSE06 on the channel in our DFT code, 2 runs (3 to 12 atoms): 22 to 28 s each on 16 vCPUs (AMD EPYC, Intel Xeon).", "melt, quench and vibrations of the glass with PET-MAD, 6 runs (92 atoms): 1,123 to 1,785 s each on 4 vCPUs (AMD EPYC, Intel Xeon).", "r²SCAN relaxation of the glass in our DFT code, 6 runs (92 atoms): 192 to 1,268 s each on 16 vCPUs (AMD EPYC, Intel Xeon).", "levels of the glass in our DFT code, once with HSE06 and twice with dielectric-dependent PBE0, 6 runs (92 atoms): 231 to 415 s each on 16 vCPUs (AMD EPYC, Intel Xeon).", "melt and quench of the film with PET-MAD, 16 runs (120 atoms): 794 to 2,094 s each on 4 vCPUs (AMD EPYC, Intel Xeon).", "relaxation of the sheet on the film with PET-MAD and D3, 16 runs (156 atoms): 284 to 570 s each on 4 vCPUs (AMD EPYC, Intel Xeon).", "r²SCAN+rVV10 relaxation of the stack in our DFT code, 16 runs (156 atoms): 83 to 172 s each on 16 vCPUs (AMD EPYC, Intel Xeon)."]}